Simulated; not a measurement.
{"series": "CH₃ on the dangling bonds in a stack of SiO₂ on strained Si₀.₇₅Ge₀.₂₅(001)", "what_changes": "the site", "about": "These values are gathered from the members' own records, and the series may have further members that aren't given here. A pair of members is compared in the methods that have both. The methods disagree on it if two put it in opposite orders, each by more than any stated margin, and it's otherwise too close to tell if one is within that margin. Signs are counted likewise. A percentage is null where the mean size is within the margin. Agreement between methods doesn't show that they're right.", "quantities": [{"quantity": "the binding energy against the free atoms or radicals, in eV, with the Fermi level at mid-gap in Si₀.₇₅Ge₀.₂₅", "methods_and_checks": ["Plane-wave PAW DFT, with waves that fade out about a cutoff of 510 eV and end at 561, the one k-point (¼, ¼, ¼) and 0.01 eV of Gaussian smearing. The meta-GGA r²SCAN and the screened hybrid HSE06 each relaxed all the atoms, at a fixed lattice. The learned potential PET-MAD proposed the forms. Each defect is in its lowest held charge, and a group such as OH is whole unless a note says otherwise. A layer's band edges are calculated apart, in the same functional on a k-mesh, and lined up by the potential at its inner atoms. They are the bulk material's, and lack a thin layer's confinement, though a monolayer's are those of the lone sheet. A crystal's have r²SCAN's shift from spin–orbit coupling, which nothing else has, and a glass's lie in the tails of its bands. Against 10 measured activation energies of H₂'s reaction with dangling bonds and of the H's loss, with zero-point terms, HSE06 was 0.35 eV off on average (16% of their size). That missed our marks, but beat predicting no change between like cases. The others' mean misses were: HISS 0.36 eV (17%), r²SCAN 0.39 eV (18%). At the Si and Ge of a channel, its barriers counted from H₂ in the gas were on average 0.33 eV too low (21%), and its energies to free an H atom 0.48 eV too high (18%). Some of the measured barriers count from H₂ dissolved in the oxide, which could move that first error by 0.1 eV (6%) either way. Those are all in Si, SiGe, SiC or SiO₂, and no other material's, passivant's or step's energy was checked. r²SCAN's anharmonic X–H stretches were on average 2.6% from 12 measured ones, some of them on free surfaces. That failed our check, as it did no better between like cases than predicting no change. Against 10 measured levels of dangling bonds at Si and SiC under SiO₂, HSE06 was 0.58 eV off on average (28% of the gap). That failed our check, as it did no better between like cases than predicting no change. On Si its +1/0 levels were on average 0.31 eV too low (28%), and its 0/−1 levels 0.13 eV too high (12%). On SiC those of a C adatom over a second-layer C, which may not be the measured centre, were 2.01 eV too high (62%). Against 46 measured levels of main-group defects in bulk crystals, placed in the middle of such stacks' channels, HSE06 gave a value for 43, and was 0.13 eV off on average (7% of the gap). That missed our marks, but beat predicting no change between like cases. Against 24 measured levels of transition metals placed likewise, HSE06 was 0.18 eV off on average (13% of the gap). That passed our check. Against 9 measured levels in insulators, which are less surely assigned, HSE06 gave a value for 7, and was 0.54 eV off on average (8% of the insulator's calculated gap), mostly too low. That missed our marks, but beat predicting no change between like cases. Against 36 measured valence offsets at insulators, HSE06 was 0.73 eV off on average (36% of their size), mostly too low. That missed our marks, but beat predicting no change between like cases. HSE06's isotropic hyperfine couplings were a median of 22% from 9 measured ones. That missed our marks, but beat predicting no change between like cases. On SiO₂ on strained Si₀.₇₅Ge₀.₂₅(001): The disorder of so small a cell leaves a built-in field of about 0.5 V/nm in the film, in HSE06, which shifts its levels with depth. The alloy's order has two planes of pure Si and two of half Ge in turn, which a trend with depth will follow. The three planes beside interface 2 have no Ge."], "members": [{"member": "a dangling bond on O, backed by one Si, at H115, 5.4 Å into the amorphous SiO₂ from interface 1, strained Si₀.₇₅Ge₀.₂₅(001) under SiO₂", "note": "At mid-gap HSE06 has the charge −1 when bare, and 0 with the passivant. The stack was built round an H atom at this site, so a larger passivant may have less room than one that was there as the insulator grew. Bare: In HSE06 charge 0 has a partly filled orbital.", "HSE06": 3.26, "HISS": 3.41, "r²SCAN": 3.05}, {"member": "a dangling bond on Si, backed by three Si, at H110, 0.8 Å into the Si₀.₇₅Ge₀.₂₅ from interface 2, strained Si₀.₇₅Ge₀.₂₅(001) under SiO₂", "note": "The stack was built round an H atom at this site, so a larger passivant may have less room than one that was there as the insulator grew.", "HSE06": 2.34, "HISS": 2.41, "r²SCAN": 2.35}, {"member": "a dangling bond on Si, backed by two Si and one Ge (a centre of the Pb family), at H106, 0.9 Å into the Si₀.₇₅Ge₀.₂₅ from interface 1, strained Si₀.₇₅Ge₀.₂₅(001) under SiO₂", "note": "The stack was built round an H atom at this site, so a larger passivant may have less room than one that was there as the insulator grew.", "HSE06": 2.93, "HISS": 2.98, "r²SCAN": 2.93}, {"member": "a dangling bond on Si, backed by two Si and one O, at H111, 0.8 Å into the Si₀.₇₅Ge₀.₂₅ from interface 2, strained Si₀.₇₅Ge₀.₂₅(001) under SiO₂", "note": "The stack was built round an H atom at this site, so a larger passivant may have less room than one that was there as the insulator grew.", "HSE06": 1.75, "HISS": 1.77, "r²SCAN": 1.83}], "agreement": {"margin": 0.05, "all methods": {"on_each_member's_sign": {"agree": 4, "disagree": 0}, "on_each_pair's_order": {"agree": 6, "disagree": 0}}, "HISS against HSE06": {"on_each_member's_sign": {"agree": 4, "disagree": 0}, "on_each_pair's_order": {"agree": 6, "disagree": 0}, "mean_difference": 0.0725, "mean_absolute_difference_as_percent_of_the_mean_size": 2.8, "mean_absolute_difference_in_changes_between_members_as_percent_of_their_mean_size": 8.0}, "r²SCAN against HSE06": {"on_each_member's_sign": {"agree": 4, "disagree": 0}, "on_each_pair's_order": {"agree": 6, "disagree": 0}, "mean_difference": -0.03, "mean_absolute_difference_as_percent_of_the_mean_size": 2.9, "mean_absolute_difference_in_changes_between_members_as_percent_of_their_mean_size": 17.2}}}, {"quantity": "the energy that passivation takes up, in eV, with atoms exchanged with their elements and the Fermi level at mid-gap in Si₀.₇₅Ge₀.₂₅", "methods_and_checks": ["Plane-wave PAW DFT, with waves that fade out about a cutoff of 510 eV and end at 561, the one k-point (¼, ¼, ¼) and 0.01 eV of Gaussian smearing. The meta-GGA r²SCAN and the screened hybrid HSE06 each relaxed all the atoms, at a fixed lattice. The learned potential PET-MAD proposed the forms. Each defect is in its lowest held charge, and a group such as OH is whole unless a note says otherwise. A layer's band edges are calculated apart, in the same functional on a k-mesh, and lined up by the potential at its inner atoms. They are the bulk material's, and lack a thin layer's confinement, though a monolayer's are those of the lone sheet. A crystal's have r²SCAN's shift from spin–orbit coupling, which nothing else has, and a glass's lie in the tails of its bands. Against 10 measured activation energies of H₂'s reaction with dangling bonds and of the H's loss, with zero-point terms, HSE06 was 0.35 eV off on average (16% of their size). That missed our marks, but beat predicting no change between like cases. The others' mean misses were: HISS 0.36 eV (17%), r²SCAN 0.39 eV (18%). At the Si and Ge of a channel, its barriers counted from H₂ in the gas were on average 0.33 eV too low (21%), and its energies to free an H atom 0.48 eV too high (18%). Some of the measured barriers count from H₂ dissolved in the oxide, which could move that first error by 0.1 eV (6%) either way. Those are all in Si, SiGe, SiC or SiO₂, and no other material's, passivant's or step's energy was checked. r²SCAN's anharmonic X–H stretches were on average 2.6% from 12 measured ones, some of them on free surfaces. That failed our check, as it did no better between like cases than predicting no change. Against 10 measured levels of dangling bonds at Si and SiC under SiO₂, HSE06 was 0.58 eV off on average (28% of the gap). That failed our check, as it did no better between like cases than predicting no change. On Si its +1/0 levels were on average 0.31 eV too low (28%), and its 0/−1 levels 0.13 eV too high (12%). On SiC those of a C adatom over a second-layer C, which may not be the measured centre, were 2.01 eV too high (62%). Against 46 measured levels of main-group defects in bulk crystals, placed in the middle of such stacks' channels, HSE06 gave a value for 43, and was 0.13 eV off on average (7% of the gap). That missed our marks, but beat predicting no change between like cases. Against 24 measured levels of transition metals placed likewise, HSE06 was 0.18 eV off on average (13% of the gap). That passed our check. Against 9 measured levels in insulators, which are less surely assigned, HSE06 gave a value for 7, and was 0.54 eV off on average (8% of the insulator's calculated gap), mostly too low. That missed our marks, but beat predicting no change between like cases. Against 36 measured valence offsets at insulators, HSE06 was 0.73 eV off on average (36% of their size), mostly too low. That missed our marks, but beat predicting no change between like cases. HSE06's isotropic hyperfine couplings were a median of 22% from 9 measured ones. That missed our marks, but beat predicting no change between like cases. On SiO₂ on strained Si₀.₇₅Ge₀.₂₅(001): The disorder of so small a cell leaves a built-in field of about 0.5 V/nm in the film, in HSE06, which shifts its levels with depth. The alloy's order has two planes of pure Si and two of half Ge in turn, which a trend with depth will follow. The three planes beside interface 2 have no Ge."], "members": [{"member": "a dangling bond on O, backed by one Si, at H115, 5.4 Å into the amorphous SiO₂ from interface 1, strained Si₀.₇₅Ge₀.₂₅(001) under SiO₂", "note": "At mid-gap HSE06 has the charge −1 when bare, and 0 with the passivant. The stack was built round an H atom at this site, so a larger passivant may have less room than one that was there as the insulator grew. Bare: In HSE06 charge 0 has a partly filled orbital.", "HSE06": -2.15, "HISS": -2.41, "r²SCAN": -1.95}, {"member": "a dangling bond on Si, backed by three Si, at H110, 0.8 Å into the Si₀.₇₅Ge₀.₂₅ from interface 2, strained Si₀.₇₅Ge₀.₂₅(001) under SiO₂", "note": "The stack was built round an H atom at this site, so a larger passivant may have less room than one that was there as the insulator grew.", "HSE06": -1.23, "HISS": -1.41, "r²SCAN": -1.24}, {"member": "a dangling bond on Si, backed by two Si and one Ge (a centre of the Pb family), at H106, 0.9 Å into the Si₀.₇₅Ge₀.₂₅ from interface 1, strained Si₀.₇₅Ge₀.₂₅(001) under SiO₂", "note": "The stack was built round an H atom at this site, so a larger passivant may have less room than one that was there as the insulator grew.", "HSE06": -1.82, "HISS": -1.98, "r²SCAN": -1.83}, {"member": "a dangling bond on Si, backed by two Si and one O, at H111, 0.8 Å into the Si₀.₇₅Ge₀.₂₅ from interface 2, strained Si₀.₇₅Ge₀.₂₅(001) under SiO₂", "note": "The stack was built round an H atom at this site, so a larger passivant may have less room than one that was there as the insulator grew.", "HSE06": -0.64, "HISS": -0.78, "r²SCAN": -0.73}], "agreement": {"margin": 0.05, "all methods": {"on_each_member's_sign": {"agree": 4, "disagree": 0}, "on_each_pair's_order": {"agree": 6, "disagree": 0}}, "HISS against HSE06": {"on_each_member's_sign": {"agree": 4, "disagree": 0}, "on_each_pair's_order": {"agree": 6, "disagree": 0}, "mean_difference": -0.185, "mean_absolute_difference_as_percent_of_the_mean_size": 12.7, "mean_absolute_difference_in_changes_between_members_as_percent_of_their_mean_size": 7.4}, "r²SCAN against HSE06": {"on_each_member's_sign": {"agree": 4, "disagree": 0}, "on_each_pair's_order": {"agree": 6, "disagree": 0}, "mean_difference": 0.0225, "mean_absolute_difference_as_percent_of_the_mean_size": 5.3, "mean_absolute_difference_in_changes_between_members_as_percent_of_their_mean_size": 17.0}}}]}